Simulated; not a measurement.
{"film": "borophosphosilicate glass with three B and two P to 14 Si", "guest": "Cu", "charge": "+1", "method": "Plane-wave PAW DFT in our DFT code, at Γ, in fixed periodic cells with one added atom of the guest. Many starts were proposed by a learned potential, and r²SCAN found every structure here, with a cutoff of 330 eV, coarse grids and a held total spin. Energies are single points at those structures, with a free spin and the program's search for lower electronic states, in r²SCAN, r²SCAN+rVV10 and PBEsol at 570 eV, and in HSE06 and DD-PBE0 at 510 eV. (The cutoffs are smooth, and the program's warnings quote their upper ends, 10% higher.) Another method may prefer another site, spin or path than r²SCAN's. DD-PBE0 is PBE0 with 1/ε∞ of exact exchange, here 0.46. A full shell with a wide gap was tested for a magnetic state only in r²SCAN. There is no spin–orbit coupling, and no thermal or zero-point term. A cell's highest filled and lowest empty Kohn–Sham levels are given where they lie at the guest, shifted for its images, which can put them outside the gap.", "cells": "The film is modelled by 5 periodic cells, with no surface, which were chosen from 12 for a low energy and a wide gap. Each was built from chosen groups, with no dangling bond, by Wooten, Winer and Weaire's bond switching on our own rough springs, at a chosen 2.18 g/cm³, so its chemistry is assumed, and a deposited film has more defects. The learned potential PET-MAD-S 1.6 then relaxed each, with or without a brief anneal, and kept whichever of 40 or more local disturbances lowered it, and r²SCAN+rVV10 relaxed it to zero stress. This record uses 2 of them.", "check_against_measurements": "This film and charge haven't been checked. In the method's main check, which it missed, singly charged ions' barriers in SiO₂ and As₂Se₃ were about a quarter too low. Six looser comparisons were from 56% too low to 31% too high, and four disputed or doubtful measurements were missed by factors of 2 to 9.", "known_errors": "Cells' barriers scatter by a median 21% of their mean. A missed chain leaves a barrier too high, and a missed site too low. Searched twice as hard from another seed, 11 barriers under 2.8 eV moved by a mean of 7% (37% at worst). Higher ones are usually too high: 11 moved by a mean of 12% (39% at worst), mostly downwards. The RPA, at r²SCAN's structures, differed from 113 full shells' barriers by a mean of 4%, and VASP's r²SCAN from 14 barriers by 1%. In cells four times as large, 9 barriers at charge +1 moved by a mean of 1.4%, and 3 other saddles weren't found again. Real films have rarer and deeper traps, and other defects, than a few small cells do.", "film_alone": {"atoms_in_a_cell": {"Si": 28, "B": 6, "P": 4, "O": 75}, "density_g_per_cm3": 2.26, "r²SCAN_permittivity_at_Γ_as_a_median_of_three_cells": {"static": 3.95, "optical": 2.19}, "gap_at_Γ_eV": {"r²SCAN": 5.89, "r²SCAN+rVV10": 5.76, "PBEsol": 5.25, "HSE06": 7.01, "DD-PBE0": 9.91}}, "definitions": "A cell's barrier is the highest top on the lowest chain of hops found that takes the guest from its lowest site to a site at least 10 Å away, and counts from the lowest site. The search, in r²SCAN, pulled the guest from the low sites in many directions, ran elastic bands between some of them, converged the saddles that mattered, and relaxed to both sides of each. The other methods were run only at the first site and r²SCAN's one or two highest tops, so they can miss their own highest. It's that atom's own barrier, with no field and no other defect. The charge is the whole cell's, and the barrier has no correction for its images. The film's strain energy is that of its atoms as they stand, with the guest taken away, over the untouched film. Its lasting change compares the last site with the first, each emptied and relaxed. Two of the film's atoms count as bonded up to 0.33 Å over their covalent radii's sum, unless both are Si, Ge, B or P and they share two or more N, O or C neighbours. A bond is listed as broken or made only if their distance also changes by over 0.5 Å, and a metal's contacts with metals, Si or Ge aren't listed.", "this_charge's_mean_energy_over_the_stablest_at_mid-gap_eV": {"r²SCAN": 0.0, "HSE06": 0.0}, "mean_barrier_eV": {"r²SCAN": 1.72, "r²SCAN+rVV10": 1.69, "PBEsol": 1.66, "HSE06": 1.76, "DD-PBE0": 1.8}, "methods_spread_percent_of_r²SCAN's": 8, "methods_agree_on_the_cells'_order": true, "rates": {"about": "log₁₀ of the rate a second of such a move, from each method's mean barrier, with an assumed prefactor of 10¹³ a second, no field, and the film and the charge unchanged. An error of 0.2 eV is 1.5 powers of ten at 400 °C.", "100 °C": {"r²SCAN": -10.2, "r²SCAN+rVV10": -9.8, "PBEsol": -9.4, "HSE06": -10.8, "DD-PBE0": -11.3, "r²SCAN's_slowest_and_fastest_cells": [-15.4, -4.9]}, "400 °C": {"r²SCAN": 0.1, "r²SCAN+rVV10": 0.3, "PBEsol": 0.6, "HSE06": -0.2, "DD-PBE0": -0.5, "r²SCAN's_slowest_and_fastest_cells": [-2.8, 3.1]}}, "by_cell": {"cell 1": {"search": "180 pulls and 10 bands met 81 sites and 24 converged saddles, in 10,742 force calls, of which the last 4,164 gained little or nothing.", "barrier_eV": {"r²SCAN": 2.11, "r²SCAN+rVV10": 2.07, "PBEsol": 2.08, "HSE06": 2.12, "DD-PBE0": 2.15, "RPA on r²SCAN's orbitals, at Γ only, with a screening cutoff of 400 eV": 2.0}, "r²SCAN": {"lowest_site": {"film's_bonds_changed": {"broken": {"Si–O": 1}, "made": {"Si–O": 1}}, "neighbours_Å": "O 1.83, O 1.83", "guest's_Bader_charge_e": 0.74, "cell's_moment_μB": 0, "highest_filled_level": {"over_the_film's_valence_edge_eV": 1.27, "share_on_the_guest": 0.88}, "film's_strain_energy_eV": 0.62, "atoms_within_3.6_Å_of_the_guest_xyz": "O -0.63 -1.72 0.06; O 0.67 1.70 0.01; O -1.12 -0.12 -2.44; P 1.18 2.47 1.17; P -0.30 -3.10 0.45; O 1.19 1.62 2.47; O 2.93 -1.35 0.35; B 3.04 -0.84 -0.92; O -3.05 -1.36 -1.08; Si -2.21 -1.33 -2.46; O 1.10 -3.22 1.10"}, "highest_top": {"distance_from_the_lowest_site_Å": 12.3, "film's_bonds_changed_since_then": {"broken": {"Si–O": 1}, "made": {"Si–O": 1}}, "neighbours_Å": "O 2.01, O 2.25, O 2.27", "guest's_Bader_charge_e": 0.77, "cell's_moment_μB": 0, "highest_filled_level": {"over_the_film's_valence_edge_eV": 0.27, "share_on_the_guest": 0.9}, "lowest_empty_level": {"over_the_film's_valence_edge_eV": 3.9, "share_on_the_guest": 0.46}, "film's_strain_energy_eV": 0.66, "atoms_within_3.6_Å_of_the_guest_xyz": "O -1.63 1.17 -0.03; O 1.64 -0.49 -1.47; O 1.84 -0.89 1.00; Si 2.73 -0.31 -0.23; Si -2.07 1.41 1.55; O -0.68 1.64 2.35; Si -2.47 0.96 -1.46; O -1.34 1.23 -2.57; O 2.96 1.24 0.10; O -0.51 -3.16 0.70; O -2.92 -0.59 -1.39; O -2.74 0.03 2.04; P 1.77 0.13 -2.96"}, "hops": [{"top_eV": 1.2, "neighbours_at_the_top_Å": "O 1.91, O 2.05, O 2.51", "next_site_eV": 0.61, "neighbours_there_Å": "O 1.83, O 1.87", "guest_moves_Å": 4.2, "film's_largest_move_Å": 1.5, "lesser_sites_passed": 1}, {"top_eV": 0.84, "neighbours_at_the_top_Å": "O 1.87, O 1.99, O 2.41", "next_site_eV": 0.28, "neighbours_there_Å": "O 1.88, O 1.91, O 2.56", "guest_moves_Å": 2.7, "film's_largest_move_Å": 0.3}, {"top_eV": 1.38, "neighbours_at_the_top_Å": "O 1.88, O 1.90, O 2.54", "next_site_eV": 0.02, "neighbours_there_Å": "O 1.87, O 1.89, O 2.55", "guest_moves_Å": 0.2, "film's_largest_move_Å": 2.7}, {"top_eV": 2.11, "neighbours_at_the_top_Å": "O 2.01, O 2.25, O 2.27", "next_site_eV": 1.89, "neighbours_there_Å": "O 1.94, O 1.95", "guest_moves_Å": 4.7, "film's_largest_move_Å": 0.4, "lesser_sites_passed": 5}], "film's_bonds_changed_at_the_end": {"broken": {"Si–O": 1}, "made": {"Si–O": 1}}, "lasting_change_in_the_film_eV": -0.21}}, "cell 2": {"search": "199 pulls and 6 bands met 59 sites and 20 converged saddles, in 8,871 force calls, of which the last 3,745 gained little or nothing.", "barrier_eV": {"r²SCAN": 1.33, "r²SCAN+rVV10": 1.3, "PBEsol": 1.23, "HSE06": 1.39, "DD-PBE0": 1.45}, "r²SCAN": {"lowest_site": {"film's_bonds_changed": "none", "neighbours_Å": "O 1.87, O 1.91", "guest's_Bader_charge_e": 0.75, "cell's_moment_μB": 0, "highest_filled_level": {"over_the_film's_valence_edge_eV": 1.11, "share_on_the_guest": 0.87}, "film's_strain_energy_eV": 0.48, "atoms_within_3.6_Å_of_the_guest_xyz": "O 0.00 -1.55 -1.04; O 0.58 1.81 0.21; P 1.41 1.97 -1.02; O -1.50 -1.44 1.77; O 2.36 0.74 -1.17; O -1.80 1.09 -1.86; O -2.93 0.20 0.30; P 0.87 -2.24 -2.02; Si -2.64 -0.26 1.82; O 0.56 2.19 -2.32; Si -2.90 1.42 -0.73; Si -0.77 1.47 -3.03; O 2.27 -1.60 -2.24; O -2.14 0.97 2.71"}, "highest_top": {"distance_from_the_lowest_site_Å": 6.1, "film's_bonds_changed_since_then": "none", "neighbours_Å": "O 1.95, O 2.24, O 2.35, O 2.42, O 2.43", "guest's_Bader_charge_e": 0.75, "cell's_moment_μB": 0, "highest_filled_level": {"over_the_film's_valence_edge_eV": 1.04, "share_on_the_guest": 0.86}, "film's_strain_energy_eV": 0.47, "atoms_within_3.6_Å_of_the_guest_xyz": "O 0.92 1.42 0.97; O -2.11 0.44 0.61; O -1.45 0.39 -1.81; O 2.14 -0.82 -0.77; O 0.10 -2.37 -0.50; Si 1.65 -2.16 0.01; B 1.87 -0.22 -1.97; Si -2.31 1.29 -0.78; O 0.77 -0.64 -2.68; P 0.68 1.43 2.44; O 1.65 -1.91 1.60; O -1.52 2.69 -0.55; Si -0.59 0.09 -3.14; O -0.82 1.29 2.82; Si -2.27 0.92 2.16; O 1.39 0.24 3.17; Si 1.12 -1.40 3.02; O -0.46 -1.65 3.10"}, "hops": [{"top_eV": 0.85, "neighbours_at_the_top_Å": "O 1.81, O 2.04, O 2.51", "next_site_eV": 0.36, "neighbours_there_Å": "O 1.82, O 1.88, O 2.56", "guest_moves_Å": 2.7, "film's_largest_move_Å": 0.4, "lesser_sites_passed": 1}, {"top_eV": 0.64, "neighbours_at_the_top_Å": "O 1.91, O 2.02, O 2.52", "next_site_eV": 0.46, "neighbours_there_Å": "O 1.86, O 1.92", "guest_moves_Å": 1.8, "film's_largest_move_Å": 0.5}, {"top_eV": 1.33, "neighbours_at_the_top_Å": "O 1.95, O 2.24, O 2.35, O 2.42, O 2.43", "next_site_eV": 0.61, "neighbours_there_Å": "O 1.92, O 2.02, O 2.28, O 2.56", "guest_moves_Å": 6.0, "film's_largest_move_Å": 0.5, "lesser_sites_passed": 4}, {"top_eV": 0.75, "neighbours_at_the_top_Å": "O 1.90, O 2.16, O 2.33, O 2.46", "next_site_eV": 0.56, "neighbours_there_Å": "O 1.84, O 1.94", "guest_moves_Å": 1.3, "film's_largest_move_Å": 1.3}, {"top_eV": 0.97, "neighbours_at_the_top_Å": "O 1.87, O 1.92", "next_site_eV": 0.69, "neighbours_there_Å": "O 1.80, O 1.93, O 2.37", "guest_moves_Å": 2.0, "film's_largest_move_Å": 0.4, "lesser_sites_passed": 1}], "film's_bonds_changed_at_the_end": "none", "lasting_change_in_the_film_eV": 0.11}}}, "doubts": ["Some of these results are doubtful; see the notes after them."], "notes_on_the_results": {"doubts": ["In cell 1 a clearly lower chain also goes 10 Å, but was followed only as far as a shallow site, so the barrier may be too high."]}, "run_times": ["further relaxations at one charge, in r²SCAN at the searches' cutoff, in our DFT code, 2 runs (114 atoms): 89 to 107 s each on one H200.", "a stretch of the search for hops, in r²SCAN at the searches' cutoff, in our DFT code, 2 runs (114 atoms): 1,002 to 1,090 s each on one H200.", "bands that could complete a lower chain, in r²SCAN at the searches' cutoff, in our DFT code (114 atoms): 40 s on one H100.", "single points in r²SCAN, with the search for lower states, in our DFT code, 8 runs (113 to 114 atoms): 54 to 417 s each on 8 vCPUs (AMD EPYC).", "single points in r²SCAN, then r²SCAN+rVV10, then PBEsol, with the search for lower states, in our DFT code, 4 runs (114 atoms): 122 to 145 s each on 8 vCPUs (AMD EPYC).", "single points in HSE06, then DD-PBE0, with the search for lower states, in our DFT code, 4 runs (114 atoms): 19 to 24 s each on one H200.", "relaxations of the film with the guest taken out, in r²SCAN at the searches' cutoff, in our DFT code, 2 runs (113 atoms): 358 to 359 s each on 4 vCPUs (AMD EPYC).", "single point with r²SCAN, then the RPA, in our DFT code, 2 runs (114 atoms): 46 to 57 s each on one H200."]}